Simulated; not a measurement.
{"formula": "Zr3Sn2S8", "space_group": "C2/m", "property": "electric field gradients and quadrupole couplings", "method": {"name": "r²SCAN+rVV10", "program": "dft", "known_error": "In our tests on 74 crystals, 83 quadrupole couplings of various elements lay typically 10% from the measured ones, and within 25% four times in five, though small ones can be far off."}, "notes": ["The gradients are for atoms at rest. Vzz is the tensor's principal value of largest size. A coupling is the size of eQVzz/h, for the isotope's tabulated quadrupole moment Q (Stone, IAEA, INDC(NDS)-0833, 2021). A site's number counts its element's sites in the structure's order.", "Spin–orbit coupling is left out, which can move the gradients at and beside Sn. In our tests it moved some heavy elements' by next to nothing, and Bi's in Bi₂Se₃ by over half."], "caution": "Some of these results are doubtful; see the notes after them.", "structure": {"cell": {"a": 13.908, "b": 7.414, "c": 6.462, "beta": 107.97}, "sites": [["Zr", "2a", 0, 0, 0], ["Zr", "4h", 0, 0.2597, 0.5], ["Sn", "4i", 0.272, 0, 0.8459], ["S", "4i", 0.1067, 0, 0.4004], ["S", "4i", 0.3849, 0, 0.5569], ["S", "8j", 0.1118, 0.2363, 0.8998]], "relaxed_in": "r²SCAN+rVV10", "starting_structure": "a calculated one from the Alexandria database"}, "values": {"sites": {"Zr1": {"Vzz_1e21_V_per_m2": -1.9, "asymmetry": 0.51, "isotope": "91Zr", "quadrupole_coupling_size_MHz": 8.07, "highest_NQR_line_MHz": 2.31}, "Zr2": {"Vzz_1e21_V_per_m2": 2.11, "asymmetry": 0.22, "isotope": "91Zr", "quadrupole_coupling_size_MHz": 8.99, "highest_NQR_line_MHz": 2.67}, "Sn": {"Vzz_1e21_V_per_m2": 3.89, "asymmetry": 0.96}, "S1": {"Vzz_1e21_V_per_m2": -1.35, "asymmetry": 0.94, "Vzz_axis": "at 70° to its shortest bond (to Zr)", "isotope": "33S", "quadrupole_coupling_size_MHz": 2.26, "highest_NQR_line_MHz": 1.29}, "S2": {"Vzz_1e21_V_per_m2": 4.66, "asymmetry": 0.44, "Vzz_axis": "towards a neighbouring Sn", "isotope": "33S", "quadrupole_coupling_size_MHz": 7.81, "highest_NQR_line_MHz": 4.03}, "S3": {"Vzz_1e21_V_per_m2": -3.47, "asymmetry": 0.95, "Vzz_axis": "at 39° to its shortest bond (to Zr)", "isotope": "33S", "quadrupole_coupling_size_MHz": 5.82, "highest_NQR_line_MHz": 3.32}}}, "ground_state": {"method": "r²SCAN+rVV10", "program": "dft", "energy_above_hull_meV_per_atom": 64, "magnetic_order": "none"}, "notes_on_the_results": {"notes": ["By Löwdin's projections, S1's p orbital along the axis of Vzz holds 1.60 electrons, and the two across it 1.56 each on average; S2's p orbital along the axis of Vzz holds 1.46 electrons, and the two across it 1.61 each on average; S3's p orbital along the axis of Vzz holds 1.62 electrons, and the two across it 1.54 each on average. These counts move charge from anions to cations, so they compare only between sites with like neighbours, and to about 0.03 electron. In our tests an imbalance of under 0.2 electron followed the gradient poorly.", "Where the asymmetry is near 1, Vzz's sign and axis say little.", "The remaining notes are on the crystal's structure and ground state.", "At its size, the gap in r²SCAN+rVV10 is typically 20 to 40% too narrow, by our tests, and can be under half the real one."]}, "run_times": {"this_property": ["r²SCAN+rVV10 single point with electric field gradients (13 atoms, 135 k-points): 10 s on 16 vCPUs (AMD EPYC).", "r²SCAN+rVV10 single point (13 atoms, 135 k-points): 12 s on 16 vCPUs (AMD EPYC).", "Together these used 5.9 vCPU-minutes."]}}